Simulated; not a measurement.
{"formula": "CsRbHfBr6", "space_group": "P-31c", "property": "orbital make-up of the electronic states", "method": {"name": "r²SCAN+rVV10, with Löwdin's projections of the states", "program": "our DFT code", "known_error": "In our tests on 61 crystals, our DFT code and VASP agreed within 0.05 eV on a centre and 1 point on a share nine times in ten, but another choice of orbitals often changes a share by 10 to 60% of itself, and typically moves a centre by 0.1 eV, or by 0.3 for an early metal's d and 0.7 for a metal's p."}, "notes": ["Our DFT code projects the states on free atoms' orbitals, made orthogonal by Löwdin's method, and our own script averages over energy, so counts and shares are approximate.", "A shell's centre is the mean energy of the middle 80% of its filled states, over all its element's atoms, and its marks are the means around their 10% and 90% points. Its count includes its share of the bonds, so a formally empty shell has one too.", "Energies are from the valence-band top, and states are counted down to −17 eV. A shell may have gaps between its marks, so its centre is a mean and needn't be a level. Weight in a distant band can pull a mark far out, and the centre too.", "The shares of the highest filled and the lowest empty state are means over any states that are degenerate with them. Those within 0.3 eV can differ, since a flatter band nearby can outweigh that state.", "The rest of the states lies in shells that aren't named, such as most elements' outer s, or in no orbital, as between the atoms. Most metals' empty p shells aren't projected on, so their neighbours' counts and shares take in part of that weight.", "The empty d shell of Cs isn't projected on, so the other atoms' shares take in part of that weight.", "These states are calculated without spin–orbit coupling, which would split Br 4p, Cs 5p, Hf 5d and Rb 4p.", "The remaining notes are on the crystal's structure and ground state.", "The gap of a halide in r²SCAN+rVV10 is typically 25 to 35% too narrow, by our tests.", "With spin–orbit coupling a gap in r²SCAN+rVV10 is usually too narrow, so it needn't be nearer the real one than the gap without."], "values": {"filled_shells": {"Cs 5p": {"electrons_per_atom": 6.0, "centre_eV": -6.69, "lower_mark_eV": -6.7, "upper_mark_eV": -6.6}, "Rb 4p": {"electrons_per_atom": 6.0, "centre_eV": -9.23, "lower_mark_eV": -9.3, "upper_mark_eV": -9.2}, "Hf 5d": {"electrons_per_atom": 2.5, "centre_eV": null, "lower_mark_eV": null, "upper_mark_eV": -1.8}, "Br 4p": {"electrons_per_atom": 5.5, "centre_eV": -1.26, "lower_mark_eV": -2.5, "upper_mark_eV": -0.2}}, "shares_within_0.3_eV_of_the_valence_band_top_percent": {"Br 4p": 99, "the rest": 1}, "shares_within_0.3_eV_of_the_conduction_band_bottom_percent": {"Hf 5d": 75, "Br 4p": 17, "the rest": 8}, "shares_of_the_highest_filled_state_percent": {"Br 4p": 99, "the rest": 1}, "shares_of_the_lowest_empty_state_percent": {"Hf 5d": 74, "Br 4p": 16, "the rest": 10}}, "structure": {"cell": {"a": 8.3, "c": 12.338}, "sites": [["Cs", "2b", 0, 0, 0], ["Rb", "2c", "1/3", "2/3", 0.25], ["Hf", "2d", "2/3", "1/3", 0.25], ["Br", "12i", 0.073, 0.4136, 0.6274]], "relaxed_in": "r²SCAN+rVV10", "starting_structure": "a calculated one from the Alexandria database"}, "ground_state": {"method": "r²SCAN+rVV10", "program": "our DFT code", "energy_above_hull_meV_per_atom": 102, "magnetic_order": "none"}, "notes_on_the_results": {"notes": ["Part of Hf 5d lies far down, among the s bands, which pull its lower mark down to −11.5 eV, and can pull its centre too, which comes out at −2.88 eV, so neither is given as a value.", "The highest energy at which Cs 5p holds most of the states is −6.64 eV, and the next band begins 3.15 eV above that. The highest energy at which Rb 4p holds most of the states is −9.19 eV, and the next band begins 2.45 eV above that."]}, "run_times": {"this_property": ["Our DFT code, r²SCAN+rVV10 single point with density of states (18 atoms, 48 k-points, 320-point k-mesh for the density of states): 20 s on 16 vCPUs (AMD EPYC)."]}}